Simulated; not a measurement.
{"formula": "Li4Yb(BO3)2", "space_group": "Pnnm", "property": "Bader charges", "method": {"name": "r²SCAN, with Bader's analysis of the density", "program": "our DFT code", "known_error": "In our tests on over 100 crystals, our DFT code's and VASP's mean charges of an element differed by 0.01 e in the median, and by about 0.3 e at most, in perchlorates, where our DFT code's match a calculation with all the electrons."}, "notes": ["Sites are numbered by element in the order of the structure's list, and are given only where an element's atoms differ by 0.05 e or more.", "A Bader charge is not an oxidation state: in a salt it's usually smaller, and in an alloy it also counts how the atoms share the space.", "Our own script averages the atoms' charges, and gives any maximum of the density on a bond between two like atoms of a non-metal or metalloid to those atoms.", "Electrons between the atoms, as in an electride, count as an atom's unless the density has a maximum there.", "The values leave out spin–orbit coupling.", "The remaining notes are on the crystal's structure and ground state.", "r²SCAN binds trivalent Yb too weakly, by about 0.6 eV for each Yb atom beyond its usual error, and divalent YbCl₂ by 0.4, in our tests against measurement."], "caution": "The crystal's structure or ground state is in some doubt; see the notes after the results.", "values": {"mean_charges_e": {"Li": 0.89, "Yb": 1.67, "B": 2.39, "O": -1.67}, "charges_of_unlike_sites_e": {"O1": -1.7, "O2": -1.67, "O3": -1.64}, "mean_basin_volumes_Å3": {"Li": 3.0, "Yb": 14.5, "B": 1.7, "O": 16.7}}, "structure": {"cell": {"a": 8.085, "b": 9.208, "c": 3.494}, "sites": [["Li", "4g", 0.1681, 0.4521, 0], ["Li", "4g", 0.4862, 0.802, 0], ["Yb", "2a", 0, 0, 0], ["B", "4g", 0.2272, 0.7106, 0], ["O", "4g", 0.0708, 0.6515, 0], ["O", "4g", 0.2543, 0.8592, 0], ["O", "4g", 0.3634, 0.6189, 0]], "relaxed_in": "r²SCAN", "starting_structure": "a guess, made by putting other elements into another crystal's structure, and relaxing or resizing it with learned potentials"}, "ground_state": {"method": "r²SCAN", "program": "our DFT code", "energy_above_hull_meV_per_atom": 19, "magnetic_order": "none"}, "notes_on_the_results": {"notes": ["The remaining notes are on the crystal's structure and ground state.", "r²SCAN puts ytterbium's filled 4f states too high, which often closes a gap. In that functional the crystal's electrons nearly fill whole bands, so the real one may well be a semiconductor.", "Spin–orbit coupling takes the ground state's density of states at the Fermi level from 0.12 to 0.00 per eV per atom."]}, "run_times": {"this_property": ["Our DFT code, r²SCAN single point with Bader charges (26 atoms, 360 k-points): 40 s on 16 vCPUs (Intel Xeon)."]}}